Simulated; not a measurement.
{"subject": "a clean grain boundary", "material": "ZrO2 (monoclinic)", "boundary": "(102) twin boundary", "method": "Plane-wave PAW DFT in our DFT code, at 0 K, without vibrations or spin–orbit coupling. The cell is a periodic bicrystal of 180 atoms, with two equivalent boundaries about 17 Å apart. r²SCAN relaxed its atoms (to 0.01 eV/Å, from a shaken start in place of the program's test for saddles) and its third vector, with the other two held at r²SCAN's bulk lattice. The boundary's energy is the bicrystal's excess over the perfect crystal, on the same k-points in the plane. The work of separation is the energy to part one boundary into two faces in the same repeat, so it has no plastic work and no larger reconstruction. The faces are as the cut leaves them, and may keep part of the boundary. r²SCAN relaxed the faces on a coarser mesh, and their energy is on the bicrystal's. The values in HSE06 and PBEsol are single points on r²SCAN's structures, scaled evenly to each method's own bulk volume. The bicrystal's mesh has 8 k-points (4 in HSE06), a Gaussian smearing of 0.01 eV is extrapolated to none, and the smooth cutoff's middle is 540 eV in r²SCAN, 510 eV in HSE06 and 510 eV in PBEsol. The search for lower electronic states was on for these energies.", "search": "Potentials only proposed the structures. 8,959 trials, many with annealing, varied the grains' slide and the boundary's number of atoms, in one coincidence cell alone, at the crystal's own composition. Most ran on the learned potential NEP89, and the learned potential PET-MAD ranked the best. The first two searches, which were independent, ended on the same energy. No other form came close on the potential, and r²SCAN relaxed this one. The cut is the weakest that the potential found among 73 flat and wavy ones.", "lab_check": "Too few measurements could be compared to pass or fail our energies of oxides' boundaries. The mean error of r²SCAN was 0.83 J/m² for 2 loosely measured polycrystals, MgO and Al₂O₃ (45% of their size). Two or three ordered boundaries stood for each.", "our_tests": "These are of samples from all our crystals. Of 62 boundaries searched again, about three times as long and from other seeds, 4 fell by 3 to 5% in energy and no other by over 1%. In 30, grains 1.7 times as thick changed the energy by 1.3% on average (at most 6.5%), and the excess volume by 0.03 Å (10% of its mean). Relaxing 13 again, with no symmetry and the program's own tolerances and test for saddles, left 12 within 0.5%, while one grain of the other transformed. On six, VASP's r²SCAN was within 3% of our DFT code's in the work of separation, and in the energy within 4%, or 0.003 J/m² for a twin of 0.02.", "doubts": ["Its work of separation is an upper bound, as a larger repeat or a further search may find a weaker cut."], "geometry": {"relation": "The upper grain is the lower one turned by 180° about the boundary's normal.", "disorientation_deg": 180, "lower_grain's_directions": {"x": "[010]", "y": "[-201]"}, "r²SCAN_lattice_constants_A": [5.153, 5.225, 5.33], "r²SCAN_beta_deg": 99.4, "space_group": "P2₁/c", "in_series": ["twins by 180° about the boundary's normal"]}, "boundary_energy_J_m2": {"r²SCAN": 0.981, "HSE06": 0.986, "PBEsol": 0.986}, "work_of_separation_J_m2": {"r²SCAN": 1.97, "HSE06": 1.76, "PBEsol": 1.8}, "agreement": "The methods agree on the sign of the boundary's energy, and span 1% of r²SCAN's value. The methods agree on the sign of the work of separation, and span 11% of r²SCAN's value.", "r²SCAN_plain_faces": {"about": "r²SCAN relaxed the perfect crystal's slab, 14 Å thick or more and in its smallest repeat, at the flat cut on this plane that the potential found weakest. Where the grains' planes differ, it's the mean of their two slabs. Those faces may be polar, and then lie far above the reconstructed ones that a real crystal would have. The work to those faces is the work of that cleaving less the boundary's energy.", "work_of_cleaving_the_perfect_crystal_J_m2": 2.96, "work_of_separation_to_those_faces_J_m2": 1.97}, "r²SCAN_form": {"about": "A bond joins unlike atoms within 2.83 Å, so any between like atoms go uncounted. An atom is disturbed if its nearest shells, of twelve or more atoms, lie, as a root mean square, over a tenth of the shortest bond from their places in either grain. A hole's radius is the distance from its middle to the nearest nucleus. Counts are for one boundary.", "excess_volume_A3_per_A2": 0.29, "repeat_in_coincidence_cells": 1, "repeat's_area_A2": 64.5, "the_boundary's_plane_is": "a glide plane", "disturbed_atoms_per_nm2": 55.8, "net_bonds_missing_per_nm2": 6.2, "bonds_cut_in_separation_per_nm2": 15.5, "shortest_distances_A": {"bicrystal": {"O–O": 2.53, "O–Zr": 2.02, "Zr–Zr": 3.18}, "bulk": {"O–O": 2.55, "O–Zr": 2.05, "Zr–Zr": 3.35}}, "roomiest_hole's_radius_A": {"bicrystal": 2.12, "bulk": 2.04}}, "r²SCAN_sites": {"about": "The 12 most disturbed of the boundary's unlike sites, and then the bulk's. The bulk's charges and moments are each element's mean.", "columns": ["element", "height_over_the_boundary_A", "in_each_repeat", "bonds", "shortest_bond_A", "mean_bond_A", "voronoi_volume_A3", "bader_charge_e"], "rows": [["Zr", 0.0, 2, 6, 2.03, 2.08, 9.2, 2.65], ["Zr", 0.0, 2, 6, 2.02, 2.18, 10.3, 2.72], ["O", 0.77, 4, 3, 2.02, 2.13, 14.5, -1.33], ["O", 2.72, 4, 3, 2.06, 2.1, 12.7, -1.32], ["O", 0.25, 4, 4, 2.13, 2.24, 13.3, -1.39], ["O", 1.92, 4, 4, 2.13, 2.3, 13.9, -1.37], ["O", 1.79, 4, 3, 2.04, 2.09, 13.8, -1.33], ["Zr", 1.86, 4, 7, 2.11, 2.17, 9.6, 2.69], ["Zr", 2.83, 4, 7, 2.05, 2.18, 9.6, 2.66], ["O", 2.91, 4, 3, 2.05, 2.11, 13.4, -1.32], ["O", 3.88, 4, 3, 2.03, 2.09, 13.3, -1.31], ["O", 5.14, 4, 3, 2.03, 2.08, 13.3, -1.31], ["Zr", "bulk", null, 7, 2.05, 2.16, 9.4, 2.69], ["O", "bulk", null, 4, 2.15, 2.21, 12.5, -1.34], ["O", "bulk", null, 3, 2.05, 2.09, 13.5, -1.34]]}, "band_edges_eV": {"about": "The bicrystal's levels are of its sampled k-points alone, which can miss their extremes by tenths of an eV, and a level within about 0.05 eV of an edge can't be told from it. The grains' edges are the perfect crystal's, aligned by the potentials at the atoms in their middles, and where the grains differ, the edge nearer to midgap is taken, and their offset alone narrows the cell's gap. A level beyond its edge, or a gap wider than the crystal's, comes from that sampling or the thin grains, and means only that no level was found in the gap there.", "r²SCAN": {"gap": 4.28, "the_perfect_crystal's_gap": 4.15, "highest_filled_level_over_the_valence_edge": -0.04, "lowest_empty_level_over_the_conduction_edge": 0.1}, "HSE06": {"gap": 5.37, "the_perfect_crystal's_gap": 5.24, "highest_filled_level_over_the_valence_edge": -0.04, "lowest_empty_level_over_the_conduction_edge": 0.1}, "PBEsol": {"gap": 3.78, "the_perfect_crystal's_gap": 3.59, "highest_filled_level_over_the_valence_edge": -0.05, "lowest_empty_level_over_the_conduction_edge": 0.15}}, "r²SCAN_structure": {"about": "The relaxed bicrystal, in Cartesian Å. One boundary lies at z = 16.72, and the other at about -1.", "cell": [[5.225, 0.0, 0.0], [0.0, 12.353, 0.0], [0.0, -4.659, 33.479]], "atoms": ["O 1.66 4.63 0.68", "O 0.95 10.81 0.68", "Zr 0.23 6.19 0.74", "Zr 2.39 0.01 0.74", "O 1.45 7.92 0.80", "O 1.17 1.75 0.80", "O 4.07 7.58 1.60", "O 3.77 1.41 1.60", "Zr 4.96 9.43 1.71", "Zr 2.88 3.26 1.71", "O 4.27 4.76 1.79", "O 3.56 10.94 1.79", "O 0.98 6.21 2.76", "O 1.63 0.03 2.76", "Zr 0.17 1.43 2.93", "Zr 2.44 7.60 2.93", "O 1.26 9.42 3.16", "O 1.35 3.24 3.16", "O 3.91 3.03 3.64", "O 3.93 9.20 3.64", "Zr 5.02 4.85 3.82", "Zr 2.82 11.02 3.82", "O 4.27 0.07 4.01", "O 3.57 6.25 4.01", "O 1.71 7.72 4.99", "O 0.91 1.55 4.99", "Zr 0.23 9.13 5.17", "Zr 2.38 2.96 5.17", "O 1.28 4.81 5.36", "O 1.33 10.98 5.36", "O 3.96 4.51 5.82", "O 3.88 10.68 5.82", "Zr 5.00 0.16 6.04", "Zr 2.84 6.34 6.04", "O 4.31 7.76 6.20", "O 3.52 1.58 6.20", "O 0.93 9.25 7.20", "O 1.69 3.08 7.20", "Zr 0.22 4.49 7.36", "Zr 2.40 10.67 7.36", "O 1.27 0.15 7.58", "O 1.34 6.32 7.58", "O 3.95 -0.15 8.02", "O 3.89 6.03 8.02", "Zr 5.01 7.86 8.24", "Zr 2.83 1.68 8.24", "O 4.30 3.10 8.40", "O 3.54 9.28 8.40", "O 0.91 4.60 9.41", "O 1.70 10.77 9.41", "Zr 0.23 -0.16 9.57", "Zr 2.38 6.01 9.57", "O 1.27 7.85 9.78", "O 1.34 1.67 9.78", "O 3.94 7.55 10.24", "O 3.90 1.37 10.24", "Zr 4.99 3.22 10.43", "Zr 2.85 9.40 10.43", "O 3.52 4.63 10.61", "O 4.32 10.81 10.61", "O 0.95 -0.07 11.59", "O 1.66 6.10 11.59", "Zr 0.20 7.50 11.79", "Zr 2.41 1.33 11.79", "O 1.32 9.33 11.97", "O 1.29 3.15 11.97", "O 3.96 2.94 12.44", "O 3.88 9.11 12.44", "Zr 5.05 -1.43 12.67", "Zr 2.79 4.75 12.67", "O 4.24 6.15 12.84", "O 3.59 -0.03 12.84", "O 0.95 7.59 13.81", "O 1.66 1.41 13.81", "Zr 0.27 2.92 13.89", "Zr 2.35 9.09 13.89", "O 1.16 4.77 14.00", "O 1.46 -1.41 14.00", "O 3.78 4.43 14.80", "O 4.06 -1.75 14.80", "Zr 5.00 6.17 14.86", "Zr 2.84 -0.01 14.86", "O 3.57 7.72 14.92", "O 4.27 1.54 14.92", "O 1.38 9.15 15.95", "O 1.24 2.97 15.95", "O 1.34 -0.14 16.47", "O 1.27 6.04 16.47", "Zr 5.22 1.49 16.72", "Zr 2.61 7.67 16.72", "Zr 0.00 -1.94 16.72", "Zr 2.61 4.24 16.72", "O 3.95 6.04 16.97", "O 3.88 -0.14 16.97", "O 3.99 2.97 17.49", "O 3.85 9.15 17.49", "O 1.66 7.72 18.52", "O 0.96 1.55 18.52", "Zr 0.23 6.17 18.58", "Zr 2.39 -0.01 18.58", "O 1.16 -1.75 18.64", "O 1.45 4.43 18.64", "O 4.07 4.77 19.44", "O 3.76 -1.41 19.44", "Zr 2.88 9.09 19.55", "Zr 4.96 2.92 19.55", "O 3.57 1.41 19.63", "O 4.27 7.59 19.63", "O 0.99 6.15 20.60", "O 1.63 -0.02 20.60", "Zr 2.44 4.75 20.77", "Zr 0.17 -1.43 20.77", "O 1.26 2.94 21.00", "O 1.35 9.11 21.00", "O 3.91 9.32 21.48", "O 3.93 3.15 21.48", "Zr 5.02 7.50 21.65", "Zr 2.82 1.32 21.65", "O 4.27 -0.08 21.86", "O 3.57 6.09 21.86", "O 0.92 -1.54 22.83", "O 1.69 4.64 22.83", "Zr 0.23 3.22 23.01", "Zr 2.38 -2.96 23.01", "O 1.33 1.37 23.20", "O 1.28 7.55 23.20", "O 3.88 1.66 23.67", "O 3.96 7.84 23.67", "Zr 5.01 -0.16 23.88", "Zr 2.83 6.01 23.88", "O 4.30 4.58 24.05", "O 3.54 -1.59 24.05", "O 0.93 3.11 25.03", "O 1.68 -3.07 25.03", "Zr 0.22 7.86 25.20", "Zr 2.39 1.68 25.20", "O 1.34 6.03 25.41", "O 1.27 -0.14 25.41", "O 3.90 6.32 25.88", "O 3.94 0.14 25.88", "Zr 4.99 4.47 26.07", "Zr 2.85 -1.70 26.07", "O 4.31 -3.12 26.25", "O 3.53 3.05 26.25", "O 0.96 7.78 27.23", "O 1.65 1.60 27.23", "Zr 0.21 0.19 27.43", "Zr 2.41 6.37 27.43", "O 1.32 -1.63 27.60", "O 1.30 4.55 27.60", "O 3.96 4.76 28.08", "O 3.88 -1.42 28.08", "Zr 2.79 2.94 28.32", "Zr 5.05 -3.23 28.32", "O 4.24 1.54 28.48", "O 3.60 7.72 28.48", "O 1.66 6.28 29.45", "O 0.95 0.11 29.45", "Zr 2.35 -1.40 29.53", "Zr 0.27 4.78 29.53", "O 1.15 2.92 29.64", "O 1.46 -3.25 29.64", "O 4.06 -2.91 30.45", "O 3.77 3.26 30.45", "Zr 5.00 1.53 30.51", "Zr 2.84 7.70 30.51", "O 3.57 -0.03 30.57", "O 4.27 6.15 30.57", "O 1.24 4.72 31.60", "O 1.37 -1.45 31.60", "O 1.27 1.66 32.11", "O 1.34 7.83 32.11", "Zr 5.22 -2.72 32.36", "Zr 2.61 3.45 32.36", "Zr 0.00 6.20 32.36", "Zr 2.61 0.02 32.36", "O 3.88 -4.52 32.61", "O 3.95 1.66 32.61", "O 3.85 -1.45 33.13", "O 3.99 4.72 33.13"]}, "run_times": ["search for the boundary's low forms, on the learned potential NEP89 (in LAMMPS) and the learned potential PET-MAD, 6 runs: 1,887 to 2,565 s each on 16 vCPUs (AMD EPYC, Intel Xeon).", "r²SCAN relaxation of the bulk, in our DFT code (12 atoms): 24 s on 16 vCPUs (AMD EPYC).", "r²SCAN relaxation of one form of the boundary, with single points of it and of the perfect crystal, in our DFT code (180 atoms): 19 s on one H100.", "r²SCAN single points of the bicrystal and the perfect crystal, in our DFT code (180 atoms): 27 s on one H100.", "search for the weakest cut, on the learned potential PET-MAD (180 atoms): 266 s on 16 vCPUs (AMD EPYC).", "r²SCAN relaxation and single point of the cleaved cell, in our DFT code, 2 runs (84 to 180 atoms): 16 to 35 s each on one H100.", "HSE06 relaxation of the bulk, in our DFT code (12 atoms): 101 s on 16 vCPUs (AMD EPYC).", "HSE06 single points of the bicrystal and the perfect crystal, in our DFT code (180 atoms): 89 s on one H100.", "HSE06 single point of the cleaved cell, in our DFT code (180 atoms): 80 s on one H100.", "PBEsol relaxation of the bulk, in our DFT code (12 atoms): 20 s on 16 vCPUs (AMD EPYC).", "PBEsol single points of the bicrystal and the perfect crystal, in our DFT code (180 atoms): 17 s on one H100.", "PBEsol single point of the cleaved cell, in our DFT code (180 atoms): 19 s on one H100.", "search for the perfect crystal's weakest flat cut, on the learned potential PET-MAD (84 atoms): 264 s on 8 vCPUs (AMD EPYC)."]}